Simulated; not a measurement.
{"title": "Dissociative adsorption, on bare Nb(110): ZnEt₂ dissociates at its bond to Et", "sort": "dissociative adsorption", "process": "Steps of this sort occur in chemical vapour and atomic layer deposition. These molecules and this surface are one of many combinations that were calculated for comparison, and need not be a working process.", "equation": "ZnEt₂ → ZnEt* + Et*", "notation": "A star marks what is bound to the surface. Et is ethyl.", "surface": "bare Nb(110)", "molecules": ["ZnEt₂, diethylzinc (DEZ)"], "series": [{"series": "on several surfaces: ZnEt₂ dissociates at its bond to Et", "what_changes": "the surface", "here": "bare Nb(110)"}], "method": {"slab": "The slab was cut from the bulk crystal, with 4 atomic layers. The lowest 2 are held at the bulk's places. The cell has r²SCAN+rVV10's own lattice constants. For this record DFT relaxed all but the 32 held atoms of the slab's 64 (Nb₆₄), in a periodic cell of 11.41 by 11.41 Å at 109° (1.23 nm²) that is 25 Å high.", "dft": "Plane-wave PAW DFT in our DFT code, with a cutoff of 510 eV (around which the plane waves fade out), a 3×3 mesh of k-points centred on Γ, Gaussian smearing of 0.2 eV and a dipole correction. Each gas is one molecule in a box, at the same cutoff. Structures were converged on r²SCAN+rVV10's own forces, to 0.03 eV/Å unless a doubt says otherwise, by our optimiser, in which a learned potential only chooses the next point. Each energy is then a single point with a search for lower electronic states, magnetic ones included. The values in rev-vdW-DF2 and RPBE are such single points on r²SCAN+rVV10's structures, and not those methods' own minima or saddles. RPBE has no dispersion term, so can put a state that dispersion binds, as it does a large adsorbed molecule, far too high.", "search": "Paths were searched with the potential PET-MAD (PET-MAD-S 1.6, learned from r²SCAN without spin), with D3(BJ) added. From 6 choices of reacting atoms it relaxed 224 poses with the bonds half made, tried to climb from 42 of them to saddles, and drove the bonds from 20 other starts, and found 6 paths, repeats included. The choices were of these sorts: over one Nb atom; with the molecule's Zn brought to a Nb atom bonded to ten Nb, and its C to a Nb atom bonded to ten Nb. A second learned potential made 170 further searches for saddles and relaxed 200 poses of the adsorbed gas. The path that is given began as the second potential's proposal. 8 of the lowest paths were then tried in DFT. The record gives one that runs downhill from the gas if there is one, and otherwise the lowest, preferring those without side reactions. Each saddle has a negative curvature in DFT, and was followed down on both sides. A lower path, or another reaction altogether, may exist. Any barrier between the gas and the path's start wasn't searched for in DFT.", "zero_point_terms": "They are harmonic, from the vibrations of 16 atoms at and around the reacting bonds, with all the others held. Each is for r²SCAN+rVV10's own states, and needn't suit a method whose value is between others.", "warnings": "The optimiser's points go through the program's interface for dynamics, which can warn of a trajectory's energy whenever the search jumps to an unrelated structure. A real change of electronic state at a given structure shows against its single point, and is then listed as a doubt."}, "known_errors": ["This sort of step missed our check against measurements. Against 10 barriers from the gas to the dissociation of H₂, CH₄ and NH₃ on elemental metals, derived from experiments, r²SCAN+rVV10 was off by 0.34 eV on average (55% of their mean size), and too low in 9. Of 24 differences over 0.3 eV between those cases, r²SCAN+rVV10 had the right sign in 24, and was off by 0.26 eV (35%) on average. Most of the references are for a rigid face, where ours relaxes. That of H₂ on Ru is on the way in from the gas, where ours is a later saddle. No precursor was checked.", "In 97 random steps of this kind, searched with one potential, a second search with twice the tries found a path more than 0.1 eV lower, or one with no barrier, in 16, where barriers averaged 0.9 eV. Three slower ones hadn't ended, and neither search can find a mechanism that wasn't among its routes.", "On our structures, mostly of non-metals, VASP's single points repeated 133 of r²SCAN+rVV10's barriers to 0.008 eV on average (1% of their mean size), and 159 reaction energies to 0.012 eV (1%). A finer k-mesh moved such values by under 0.01 eV on average (under 1%), and by 0.17 eV at most.", "Energies are electronic ones, extrapolated to no smearing, with no zero-point, thermal or entropy terms and no spin–orbit coupling. They hold for this slab and coverage, and the slab's size wasn't varied for this case."], "reacting_bonds": {"site_and_mechanism": "over one Nb atom", "bonds_to_break": ["Zn65–C74"], "pairs_that_the_search_drew_together": ["Zn65–Nb52", "C74–Nb52"]}, "outcome": "One saddle was found on the path.", "values": [{"quantity": "barrier", "definition": "The energy of the saddle less that of the adsorbed complex. The path itself starts 0.05 eV above the latter, and no barrier between those two was calculated.", "eV": {"r²SCAN+rVV10": 0.05, "rev-vdW-DF2": 0.07, "RPBE": 0.06}, "agreement": "The slab's 2 methods with dispersion span 0.02 eV.", "zero_point_term_to_add_eV": {"r²SCAN+rVV10": -0.04}}, {"quantity": "saddle's energy from the gas", "definition": "The energy of the saddle less that of the reactants apart. It's negative where the saddle lies below the gas's level.", "eV": {"r²SCAN+rVV10": -1.76, "rev-vdW-DF2": -1.42, "RPBE": -0.32}, "agreement": "The slab's 2 methods with dispersion agree on the sign, and span 0.34 eV, or 19% of r²SCAN+rVV10's value. RPBE, without dispersion, has the same sign as r²SCAN+rVV10.", "zero_point_term_to_add_eV": {"r²SCAN+rVV10": -0.1}}, {"quantity": "reverse barrier", "definition": "The energy of the saddle less that of the path's end.", "eV": {"r²SCAN+rVV10": 1.09, "rev-vdW-DF2": 1.05, "RPBE": 0.95}, "agreement": "The slab's 2 methods with dispersion span 0.04 eV, or 4% of r²SCAN+rVV10's value.", "zero_point_term_to_add_eV": {"r²SCAN+rVV10": -0.04}}, {"quantity": "adsorption energy", "definition": "The energy of the adsorbed complex less that of the reactants apart. It's negative where the gas binds, before it reacts. Only places near the reacting sites were searched.", "eV": {"r²SCAN+rVV10": -1.81, "rev-vdW-DF2": -1.49, "RPBE": -0.38}, "agreement": "The slab's 2 methods with dispersion agree on the sign, and span 0.32 eV, or 18% of r²SCAN+rVV10's value. RPBE, without dispersion, has the same sign as r²SCAN+rVV10.", "zero_point_term_to_add_eV": {"r²SCAN+rVV10": -0.05}}, {"quantity": "reaction energy", "definition": "The energy of the path's end less that of the reactants apart. It's negative where the step releases energy. The product is the minimum in which this path ends, and may not be the lowest.", "eV": {"r²SCAN+rVV10": -2.85, "rev-vdW-DF2": -2.47, "RPBE": -1.28}, "agreement": "The slab's 2 methods with dispersion agree on the sign, and span 0.38 eV, or 13% of r²SCAN+rVV10's value. RPBE, without dispersion, has the same sign as r²SCAN+rVV10.", "zero_point_term_to_add_eV": {"r²SCAN+rVV10": -0.05}}, {"quantity": "reaction energy to the lowest product found", "definition": "The same equation's energy, to the lowest product of a separate search over sites and conformers, which a learned potential proposed and DFT relaxed. No path to that product was calculated. This case's series take this value. Its route or site, before it relaxed: over one Nb atom. In it Zn65 is bonded to C74, Nb56, Nb51, Nb52 and Nb55; C67 is bonded to H72, H71, C66, Nb64, Nb49 and Nb52.", "eV": {"r²SCAN+rVV10": -2.9, "rev-vdW-DF2": -2.52, "RPBE": -1.33}, "agreement": "The slab's 2 methods with dispersion agree on the sign, and span 0.38 eV, or 13% of r²SCAN+rVV10's value. RPBE, without dispersion, has the same sign as r²SCAN+rVV10."}], "rate_constants": {"about": "log₁₀ of rates in s⁻¹ over one saddle at one site, by harmonic transition-state theory. Each takes its method's energies, and r²SCAN+rVV10's quantum vibrations of the atoms that the zero-point terms cover, with those under 50 cm⁻¹ raised to that. The spread is that of the methods with dispersion. It isn't the whole error, since tunnelling, other paths, anharmonic motion and the other atoms' entropy are left out. None is given where a barrier is too low for the theory, or from a molecule that the method binds by under 3kT. They haven't been checked against measurements, and aren't rates of growth or etching.", "tables": [{"of": "Backwards from the path's end over the saddle.", "rates": [{"celsius": 100, "log10_per_second": {"r²SCAN+rVV10": -1.2, "rev-vdW-DF2": -0.6, "RPBE": 0.7}, "spread_in_decades": 0.6}, {"celsius": 200, "log10_per_second": {"r²SCAN+rVV10": 1.9, "rev-vdW-DF2": 2.3, "RPBE": 3.4}, "spread_in_decades": 0.4}, {"celsius": 300, "log10_per_second": {"r²SCAN+rVV10": 3.9, "rev-vdW-DF2": 4.3, "RPBE": 5.1}, "spread_in_decades": 0.4}, {"celsius": 400, "log10_per_second": {"r²SCAN+rVV10": 5.4, "rev-vdW-DF2": 5.7, "RPBE": 6.4}, "spread_in_decades": 0.3}]}]}, "notes": ["Where two minima follow each other on the path, the saddle between them wasn't located. They can differ in conformation or in bonding."], "states": {"about": "All of these are r²SCAN+rVV10's, unless a key names another method. An atom's number is its place in the cell, and a bonded neighbour is any atom within about 1.3 times the sum of the covalent radii, which at a saddle can be a mere contact. Energies count from the surface before the step, with any arriving gas far away. An imaginary wavenumber is from DFT's curvature along a direction that the optimiser's model gave, so its size is a lower limit. Where a molecule has no bound empty level, its LUMO is a state of its box. A d band's centre is taken from 10 eV below the Fermi level to 5 eV above. The dipole is the whole cell's, and is positive where its positive end is on top.", "in_order": [{"state": "the surface before the step", "is": "a minimum", "bonded_neighbours_Å": {"Nb52": "10 Nb at 2.78 to 3.29"}, "bader_charges_e": {"Nb52": -0.11}, "work_function_eV": 4.67, "d_band_centres_from_the_fermi_level_eV": {"Nb52": 0.74}, "dipole_e_Å": 0.04}, {"state": "the arriving gas", "is": "a molecule of ZnC₄H₁₀", "lengths_Å": {"Zn65–C74": 1.93}, "bonded_neighbours_Å": {"Zn65": "C67 1.93, C74 1.93", "C74": "H79 1.10, H78 1.10, C73 1.53, Zn65 1.93"}, "bader_charges_e": {"Zn65": 0.78, "C74": -0.31}, "homo_lumo_gap_eV": {"r²SCAN+rVV10": 5.15}}, {"state": "the adsorbed complex", "is": "a minimum off the path, the lowest that was found with the gas whole, which may lie at another site", "energy_eV": -1.81, "lengths_Å": {"Zn65–C74": 1.98, "C67–Nb52": 2.33, "Zn65–Nb56": 2.78}, "bonded_neighbours_Å": {"Nb52": "H71 2.08, C67 2.33, Zn65 2.79, 10 Nb at 2.87 to 3.46", "Nb56": "10 Nb at 2.74 to 3.35, Zn65 2.78", "Zn65": "C74 1.98, C67 2.19, Nb56 2.78, Nb52 2.79, Nb51 2.84", "C67": "H72 1.10, H71 1.15, C66 1.53, Zn65 2.19, Nb52 2.33", "C74": "H79 1.10, H78 1.10, C73 1.52, Zn65 1.98"}, "bader_charges_e": {"Nb52": 0.37, "Nb56": -0.03, "Zn65": 0.26, "C67": -0.43, "C74": -0.28, "sum over the atoms from the gas": -0.63}, "work_function_eV": 4.34, "dipole_e_Å": 0.25, "other_bonds_since_the_reactants": "Nb51–Zn65, Nb52–C67, Nb52–H71 and Nb56–Zn65 formed"}, {"state": "the path's start", "is": "a minimum", "energy_eV": -1.76, "lengths_Å": {"Zn65–C74": 2.01, "Zn65–Nb52": 2.64, "C74–Nb52": 2.7}, "other_bonds_since_the_reactants": "Nb51–Zn65, Nb52–H78, Nb63–Zn65, Nb63–C67, Nb63–H72 and Nb64–Zn65 formed"}, {"state": "intermediate 1", "is": "a minimum", "energy_eV": -1.79, "lengths_Å": {"Zn65–C74": 2.2, "Zn65–Nb52": 2.68, "C74–Nb52": 2.31}, "other_bonds_since_the_reactants": "Nb52–H78, Nb63–Zn65 and Nb64–Zn65 formed"}, {"state": "the saddle", "is": "a saddle", "energy_eV": -1.76, "lengths_Å": {"Zn65–C74": 2.35, "Zn65–Nb52": 2.68, "C74–Nb52": 2.31}, "imaginary_wavenumber_per_cm": 151, "bonded_neighbours_Å": {"Nb52": "C74 2.31, Zn65 2.68, 10 Nb at 2.81 to 3.44", "Zn65": "C67 1.97, C74 2.35, Nb52 2.68, Nb63 2.78, Nb64 3.21, Nb51 3.32", "C74": "H79 1.10, H78 1.14, C73 1.53, Nb52 2.31, Zn65 2.35"}, "bader_charges_e": {"Nb52": 0.36, "Zn65": 0.25, "C74": -0.43, "sum over the atoms from the gas": -0.7}, "work_function_eV": 4.44, "dipole_e_Å": 0.19, "other_bonds_since_the_reactants": "Nb51–Zn65, Nb63–Zn65 and Nb64–Zn65 formed"}, {"state": "the path's end", "is": "a minimum", "energy_eV": -2.85, "lengths_Å": {"Zn65–C74": 3.65, "Zn65–Nb52": 2.84, "C74–Nb52": 2.48}, "bonded_neighbours_Å": {"Nb52": "H79 2.15, C74 2.48, 10 Nb at 2.80 to 3.31, Zn65 2.84", "Zn65": "C67 1.97, Nb63 2.81, Nb52 2.84, Nb64 2.88", "C74": "H78 1.12, H79 1.13, C73 1.53, Nb53 2.38, Nb56 2.45, Nb52 2.48"}, "bader_charges_e": {"Nb52": 0.26, "Zn65": 0.08, "C74": -0.54, "sum over the atoms from the gas": -0.95}, "work_function_eV": 4.3, "dipole_e_Å": 0.28, "other_bonds_since_the_reactants": "Nb52–H79, Nb53–C73, Nb53–C74, Nb53–H77, Nb56–C74, Nb56–H78, Nb63–Zn65 and Nb64–Zn65 formed"}]}, "structures": {"about": "Positions in Å of the reacting groups and the atoms that hold them, with the vacuum along +z. The slab is periodic in its plane, so two bonded atoms may be printed a cell apart. The minima and saddles are r²SCAN+rVV10's.", "the path's start": "Nb51 5.72 -0.02 12.86; Nb52 4.75 2.70 13.02; Nb53 6.63 5.42 12.83; Nb56 7.67 2.66 12.90; Nb63 2.83 0.01 13.11; Nb64 1.93 2.67 12.90; Zn65 3.92 1.34 15.12; C66 3.31 -1.34 16.39; C67 2.68 -0.13 15.72; H68 2.55 -2.02 16.80; H69 3.92 -1.92 15.69; H70 3.97 -1.04 17.21; H71 2.08 0.45 16.44; H72 1.87 -0.49 15.02; C73 4.79 3.90 16.48; C74 5.28 2.71 15.66; H75 4.28 3.56 17.38; H76 5.61 4.56 16.78; H77 4.07 4.50 15.92; H78 5.95 3.12 14.84; H79 5.99 2.10 16.23", "the saddle": "Nb51 5.70 -0.02 12.89; Nb52 4.71 2.63 13.06; Nb53 6.67 5.44 12.84; Nb56 7.68 2.64 12.92; Nb63 2.84 -0.01 12.91; Nb64 1.90 2.65 12.90; Zn65 3.72 1.33 15.19; C66 4.44 -0.49 17.34; C67 3.43 0.61 17.00; H68 4.30 -0.87 18.35; H69 4.35 -1.33 16.65; H70 5.47 -0.13 17.27; H71 3.51 1.45 17.71; H72 2.41 0.24 17.07; C73 4.75 4.32 15.91; C74 5.31 3.06 15.24; H75 3.82 4.10 16.43; H76 5.45 4.76 16.63; H77 4.53 5.13 15.19; H78 6.27 3.36 14.71; H79 5.68 2.37 16.01", "the path's end": "Nb51 5.74 -0.02 12.89; Nb52 4.77 2.74 12.98; Nb53 6.63 5.33 13.05; Nb56 7.72 2.65 12.94; Nb63 2.87 0.03 12.87; Nb64 1.91 2.69 12.89; Zn65 3.32 1.61 15.15; C66 5.04 1.01 17.44; C67 3.64 1.53 17.09; H68 5.20 0.97 18.52; H69 5.21 0.00 17.05; H70 5.83 1.64 17.02; H71 3.48 2.53 17.50; H72 2.87 0.88 17.52; C73 6.39 4.87 15.59; C74 6.32 3.64 14.69; H75 5.43 5.09 16.05; H76 7.16 4.78 16.36; H77 6.69 5.85 15.09; H78 7.14 2.94 15.02; H79 5.39 3.09 15.00"}, "run_times": ["search for the step's paths with the learned potential PET-MAD and D3(BJ) (79 atoms): 2,789 s on 16 vCPUs (AMD EPYC).", "first guesses at the step's saddles with the learned potential PET-MAD and D3(BJ) (79 atoms): 204 s on 16 vCPUs (Intel Xeon).", "searches for saddles and their ends with a learned potential, and not DFT, 3 runs (79 atoms): 20 to 377 s each on one shared H100.", "turning groups about their bonds, with no energies: 2 s on 4 vCPUs (AMD EPYC).", "relaxations with a learned potential, and not DFT, 2 runs (79 atoms): 35 to 54 s each on one shared H100.", "checks of the proposed structures with the learned potential PET-MAD and D3(BJ), 2 runs (79 atoms): 19 to 108 s each on 8 vCPUs (AMD EPYC).", "r²SCAN+rVV10 relaxation in our DFT code, with the learned potential PET-MAD choosing the steps, 9 runs (64 to 79 atoms): 191 to 732 s each on 16 vCPUs (AMD EPYC, Intel Xeon).", "r²SCAN+rVV10 single point in our DFT code, with a search for lower electronic states, 13 runs (64 to 79 atoms): 905 to 3,638 s each on 16 vCPUs (AMD EPYC, AMD EPYC 9755, Intel Xeon, Intel Xeon 6975P-C, Intel Xeon Platinum 8488C).", "r²SCAN+rVV10 relaxation of a molecule in our DFT code, with the learned potential PET-MAD choosing the steps (15 atoms): 26 s on 8 vCPUs (AMD EPYC).", "r²SCAN+rVV10 single point of a molecule in our DFT code, with a search for lower electronic states (15 atoms): 30 s on 8 vCPUs (AMD EPYC).", "r²SCAN+rVV10 search for saddles and their ends in our DFT code, with the learned potential PET-MAD choosing the steps (79 atoms): 7,119 s on 16 vCPUs (Intel Xeon).", "search for the lowest product with the learned potential PET-MAD and D3(BJ) (79 atoms): 170 s on 16 vCPUs (Intel Xeon).", "rev-vdW-DF2 single point in our DFT code, with a search for lower electronic states, 2 runs (64 to 79 atoms): 524 to 586 s each on 16 vCPUs (Intel Xeon).", "RPBE single point in our DFT code, with a search for lower electronic states, 2 runs (64 to 79 atoms): 292 to 501 s each on 16 vCPUs (AMD EPYC, Intel Xeon 6975P-C).", "rev-vdW-DF2 single point of a molecule in our DFT code, with a search for lower electronic states (15 atoms): 25 s on 8 vCPUs (Intel Xeon).", "RPBE single point of a molecule in our DFT code, with a search for lower electronic states (15 atoms): 13 s on 8 vCPUs (Intel Xeon).", "rev-vdW-DF2 single points on 3 structures in our DFT code, with a search for lower electronic states (79 atoms): 1,328 s on 16 vCPUs (Intel Xeon).", "RPBE single points on 3 structures in our DFT code, with a search for lower electronic states (79 atoms): 2,203 s on 16 vCPUs (Intel Xeon).", "r²SCAN+rVV10 force constants by finite differences in our DFT code, 4 runs (64 to 79 atoms): 237 to 6,612 s each on 16 vCPUs (AMD EPYC, Intel Xeon, Intel Xeon 6975P-C).", "r²SCAN+rVV10 force constants by finite differences in our DFT code (15 atoms): 472 s on 8 vCPUs (Intel Xeon)."]}